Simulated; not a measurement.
{"formula": "C16H22Br6F2N2Sn", "space_group": "P-1", "property": "orbital make-up of the electronic states", "method": {"name": "r²SCAN+rVV10, with Löwdin's projections of the states", "program": "our DFT code", "known_error": "In our tests on 61 crystals, our DFT code and VASP agreed within 0.05 eV on a centre and 1 point on a share nine times in ten, but another choice of orbitals often changes a share by 10 to 60% of itself, and typically moves a centre by 0.1 eV, or by 0.3 for an early metal's d and 0.7 for a metal's p."}, "notes": ["Our DFT code projects the states on free atoms' orbitals, made orthogonal by Löwdin's method, and our own script averages over energy, so counts and shares are approximate.", "A shell's centre is the mean energy of the middle 80% of its filled states, over all its element's atoms, and its marks are the means around their 10% and 90% points. Its count includes its share of the bonds, so a formally empty shell has one too.", "Energies are from the valence-band top, and states are counted down to −12 eV, or −17 for Sn 5s. A shell may have gaps between its marks, so its centre is a mean and needn't be a level. Weight in a distant band can pull a mark far out, and the centre too.", "The shares of the highest filled and the lowest empty state are means over any states that are degenerate with them. Those within 0.3 eV can differ, since a flatter band nearby can outweigh that state.", "The rest of the states lies in shells that aren't named, such as most elements' outer s, or in no orbital, as between the atoms.", "These states are calculated without spin–orbit coupling, which would split Br 4p and Sn 5p.", "The remaining notes are on the crystal's structure and ground state.", "In a crystal of molecules, the gap in r²SCAN+rVV10 was typically 35 to 45% narrower than by G₀W₀ in our tests."], "caution": "Some of these results are doubtful; see the notes after them.", "structure": {"cell": {"a": 7.228, "b": 8.029, "c": 10.947, "alpha": 92.91, "beta": 94.75, "gamma": 109.3}, "sites": [["N", "2i", 0.4063, 0.8028, 0.2], ["H", "2i", 0.0204, 0.6162, 0.6718], ["H", "2i", 0.1618, 0.9253, 0.3646], ["H", "2i", 0.2528, 0.5433, 0.2399], ["H", "2i", 0.2678, 0.5733, 0.0805], ["H", "2i", 0.2842, 0.8412, 0.1871], ["H", "2i", 0.3294, 0.5443, 0.6664], ["H", "2i", 0.3618, 0.1701, 0.6636], ["H", "2i", 0.4796, 0.5722, 0.1758], ["H", "2i", 0.4468, -0.0131, 0.6696], ["H", "2i", 0.4994, 0.8692, 0.1385], ["H", "2i", 0.446, 0.3387, 0.4923], ["Sn", "1a", 0, 0, 0], ["C", "2i", 0.078, 0.7707, 0.5167], ["C", "2i", 0.1199, 0.6648, 0.603], ["C", "2i", 0.2007, 0.8399, 0.4281], ["C", "2i", 0.2929, 0.626, 0.599], ["C", "2i", 0.3473, 0.6084, 0.172], ["C", "2i", 0.3727, 0.7976, 0.4238], ["C", "2i", 0.4184, 0.6908, 0.5095], ["C", "2i", 0.5072, 0.869, 0.3274], ["Br", "2i", 0.1158, 0.2725, 0.8644], ["Br", "2i", 0.2414, 0.8587, 0.9084], ["Br", "2i", 0.2729, 0.1687, 0.1779], ["F", "2i", 0.0908, 0.1922, 0.4817]], "relaxed_in": "r²SCAN+rVV10", "starting_structure": "a measured one from the Crystallography Open Database"}, "values": {"filled_shells": {"N 2p": {"electrons_per_atom": 3.5, "centre_eV": -7.44, "lower_mark_eV": -10.4, "upper_mark_eV": -4.0}, "H 1s": {"electrons_per_atom": 0.6, "centre_eV": -5.54, "lower_mark_eV": -10.1, "upper_mark_eV": -3.1}, "Sn 5s": {"electrons_per_atom": 1.2, "centre_eV": -7.3, "lower_mark_eV": -14.2, "upper_mark_eV": -6.2}, "Sn 5p": {"electrons_per_atom": 1.3, "centre_eV": -2.93, "lower_mark_eV": -3.2, "upper_mark_eV": -2.8}, "C 2p": {"electrons_per_atom": 2.9, "centre_eV": -4.59, "lower_mark_eV": -8.8, "upper_mark_eV": -0.7}, "Br 4p": {"electrons_per_atom": 5.4, "centre_eV": -1.08, "lower_mark_eV": -3.1, "upper_mark_eV": -0.2}, "F 2p": {"electrons_per_atom": 5.3, "centre_eV": -5.37, "lower_mark_eV": -8.8, "upper_mark_eV": -2.6}}, "shares_within_0.3_eV_of_the_valence_band_top_percent": {"Br 4p": 63, "C 2p": 33, "F 2p": 3, "the rest": 1}, "shares_within_0.3_eV_of_the_conduction_band_bottom_percent": {"Br 4p": 56, "Sn 5s": 38, "C 2p": 1, "H 1s": 1, "the rest": 5}, "shares_of_the_highest_filled_state_percent": {"C 2p": 55, "Br 4p": 38, "F 2p": 4, "H 1s": 1, "N 2p": 1, "the rest": 1}, "shares_of_the_lowest_empty_state_percent": {"Br 4p": 54, "Sn 5s": 38, "C 2p": 2, "H 1s": 1, "the rest": 5}}, "ground_state": {"method": "r²SCAN+rVV10", "program": "our DFT code", "energy_above_hull_meV_per_atom": 133, "magnetic_order": "none"}, "notes_on_the_results": {"notes": ["What a shell has below the lowest energy that is counted, as in the 2s bands of N, O and F, is left out, so its count can be short. That limit may run through a band here, so the marks and centres of N 2p and H 1s may depend on it.", "The remaining notes are on the crystal's structure and ground state.", "Its volume ends 6% smaller than in the measured structure from which it began. The calculation leaves out thermal and zero-point expansion."]}, "run_times": {"this_property": ["Our DFT code, r²SCAN+rVV10 single point with density of states (49 atoms, 48 k-points, 320-point k-mesh for the density of states): 5.0 min on 16 vCPUs (Intel Xeon)."]}}